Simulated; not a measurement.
{"material": "amorphous SiO₂/largely crystalline HfO₂ with an oxide layer of 75% P and 25% Y", "family": "dipole layers between amorphous silica and largely crystalline hafnia", "design": {"dopant": "P", "codopant": "Y", "share": 25}, "added_cations_1e14_per_cm2": {"P": 5.44, "Y": 1.81}, "method": "Learned potentials made this structure. NEP89 quenched the two films, and PET-MAD relaxed them, and then, with every mass set to 25 u, melted the middle of the stack at 5000 K, held it at 3200 K for 4.5 ps, cooled it to 1400 K in 9 ps and then to 100 K, and relaxed it. r²SCAN at 500 eV (PAW, Γ point, dipole correction) then relaxed it for up to 12 steps, towards 0.12 eV/Å. Atoms tagged 0 stayed where the potentials put them, and those tagged 2 moved as one body. The undoped stacks' and crystalline oxides' values were calculated beforehand in the DFT code, with the same PAW files. A threshold shift is the vacuum step of a blank, which is the same stack with a layer of HfO₂, less this stack's. Each film's order is measured by the strongest Bragg peak of its outermost 12 cations, which is 1 in a perfect crystal. With only that many atoms, even a glass has a sizeable peak by chance. They are mostly atoms that are held during the melt, so either film can be less ordered nearer the layer. A cell counts only if a chain of bonds to oxygen joins the silica to the hafnia. By our own rule, a bond is within 1.25 times the sum of two covalent radii, or 3.1 Å for Ag, Cd, Hg, Tl, Pb, Bi and Po. This test wasn't applied to the blank's cells, or to those of the check against measurements. In trials with P alone, no chain of bonds joined the silica to the hafnia in 3 of 16 cells. The shift of such a cell is that of two separate faces with the oxide between them, and not of a bonded gate stack.", "check_against_measurements": "This method missed its check: for six elements, differences between mean shifts were 0.32 V off, where 0.25 was allowed and predicting no change gives 0.44. That supports a large change's direction, and not its size. The other quantities are unchecked. No measured shift was compared for P. Measured with Y alone, in other stacks: −0.14 V for 0.1 nm of its oxide, and −0.22 V for 0.7 nm (Zheng et al., IEEE Transactions on Electron Devices, 2022).", "limits": "There is no silicon channel, gate metal or fixed charge, and the layer was put at the interface by hand. The potentials have no explicit long-range electrostatics. PET-MAD's energies favour large dipoles more than r²SCAN's do, so it probably exaggerates differences between layers. The slab's free faces can set its gap. The melt's height is fixed by an assumed volume for each oxide, which the added thickness mostly repeats.", "zero_of_the_shifts": "The blank only adds HfO₂ to HfO₂, which should shift nothing, yet its vacuum step lies 0.26 ± 0.05 V from that of the stack with no layer, for an unknown cause. So the zero of these shifts is unsure by about that much, and those from the blank were mostly more negative than the measured ones.", "threshold_shift_of_all_cells_V": {"mean": -0.42, "standard_error": 0.111, "cells": 114, "mean_from_the_stack_with_no_layer": -0.139}, "r2SCAN": {"vacuum_step_hafnia_less_silica_eV": -1.483, "slab_gap_eV": 4.232, "highest_filled_state_shares": {"Si": 0.0, "O": 0.93, "Hf": 0.07, "P": 0.0, "Y": 0.0}, "lowest_empty_state_shares": {"Si": 0.0, "O": 0.39, "Hf": 0.61, "P": 0.0, "Y": 0.0}, "threshold_shift_V": 0.242, "largest_force_left_eV_per_angstrom": 0.098, "dopants": {"P": {"effective_coordination_number": 3.93, "oxygen_bond_angstrom": 1.534, "share_of_its_oxygens_on_Si": 0.33, "share_of_its_oxygens_on_Hf": 0.46}, "Y": {"effective_coordination_number": 4.21, "oxygen_bond_angstrom": 2.199, "share_of_its_oxygens_on_Si": 0.33, "share_of_its_oxygens_on_Hf": 0.22}}, "strongest_Bragg_peak_of_the_outermost": {"Hf": 1.0, "Si": 0.44}, "fewest_bonds_to_cut_to_part_the_films": 5, "Si_O_Si_bridges": 42, "oxygens_on_one_Si": 12, "O_O_bonds": 0}, "structure_from_the_learned_potentials": {"cell_angstrom": [10.5, 10.5, 30.0], "elements": "Si Si O O O O Si Si O Si Si Si O O Si O O O O O Si Si Si O Si Si O O Si Si O Si O O O O O Si Si O O O O O O O O O O O Si O Si O O O Si O O O Si O O O O O O O O Si Si O O O O O Hf Hf Hf O O O Hf O O O O O Hf O Hf O Hf O O O O Hf O O Hf O Hf Hf Hf O O Hf Hf O Hf O O O O O Hf O O O O O Hf Hf Hf O Hf O Hf O O O O O O Hf O O O O O Hf O Hf O P O O O P P O O Y O O O O O P O P O O O P O Y O O", "tags": "11101110100010000010101010011111000100001110011001001010010111100110010111211111121212222121212112221222111211222212111221212112221111222222112111111111111111111111111111", "positions_angstrom": [[1.395, 1.77, 11.136], [8.223, 0.93, 9.189], [1.862, 5.704, 9.577], [2.651, 1.291, 7.229], [7.533, 9.912, 14.806], [6.26, 1.028, 13.153], [4.093, 8.765, 12.718], [8.625, 1.405, 6.12], [7.458, 6.576, 12.583], [2.862, 2.906, 7.16], [1.826, 6.92, 8.513], [10.411, 3.842, 6.07], [5.678, 8.527, 12.358], [6.499, 3.457, 7.393], [7.624, 4.631, 7.437], [4.256, 3.054, 6.238], [7.015, 5.874, 6.613], [8.949, 10.359, 5.697], [4.072, 10.329, 13.402], [7.37, 8.236, 5.572], [7.755, 0.499, 13.682], [3.783, 0.12, 7.267], [2.45, 4.24, 9.911], [3.461, 9.398, 6.236], [6.504, 7.406, 11.521], [7.291, 8.768, 8.778], [8.755, 1.414, 7.763], [8.105, 4.398, 14.259], [8.734, 3.116, 15.096], [7.474, 3.836, 10.176], [8.55, 1.828, 14.134], [5.072, 4.81, 11.323], [2.096, 7.242, 5.366], [6.136, 8.044, 7.888], [7.091, 1.838, 5.634], [2.021, 2.075, 14.932], [9.135, 4.276, 6.983], [0.604, 6.722, 5.854], [6.324, 7.329, 6.424], [3.176, 3.6, 8.618], [2.23, 2.236, 12.41], [9.362, 0.055, 9.986], [7.892, 2.29, 9.965], [7.843, 4.937, 9.001], [9.776, 2.42, 5.488], [7.32, 8.044, 10.251], [1.704, 8.38, 9.288], [1.421, 3.504, 6.653], [3.222, 7.095, 7.689], [8.13, 4.275, 11.595], [3.409, 7.758, 6.211], [8.639, 8.682, 7.819], [7.404, 4.96, 12.889], [4.869, 7.239, 5.702], [3.357, 8.97, 11.272], [10.0, 7.893, 5.589], [8.78, 8.806, 6.17], [1.977, 0.503, 10.308], [7.026, 10.352, 9.026], [5.384, 6.359, 10.931], [2.763, 2.933, 13.746], [5.788, 4.594, 12.798], [3.509, 4.44, 11.144], [5.224, 0.85, 7.042], [3.758, 9.966, 8.728], [1.294, 3.147, 10.273], [5.858, 3.829, 10.307], [0.204, 5.249, 5.233], [0.657, 6.54, 7.471], [2.676, 9.556, 9.916], [5.748, 2.313, 6.521], [0.116, 9.284, 11.822], [8.962, 6.253, 20.43], [6.03, 2.666, 20.904], [7.852, 2.544, 24.761], [8.468, 1.273, 20.045], [7.634, 9.831, 19.651], [4.696, 4.294, 20.642], [5.193, 7.667, 20.621], [2.677, 4.476, 14.049], [0.609, 7.19, 18.731], [2.602, 6.048, 24.755], [10.174, 7.932, 20.662], [10.293, 2.546, 24.704], [3.258, 4.211, 19.09], [7.854, 6.042, 24.756], [2.595, 9.547, 24.759], [10.247, 7.799, 22.747], [8.998, 7.795, 24.334], [6.819, 7.905, 19.192], [6.411, 9.543, 23.234], [8.212, 0.188, 17.673], [8.999, 0.792, 24.336], [0.765, 4.38, 19.208], [7.524, 4.29, 22.945], [8.763, 9.414, 21.289], [0.634, 2.5, 21.029], [3.745, 0.794, 24.334], [4.997, 0.793, 22.75], [7.527, 0.791, 22.948], [7.577, 2.205, 18.384], [4.998, 7.792, 22.747], [3.745, 7.796, 24.331], [3.748, 4.295, 24.336], [10.217, 0.56, 20.688], [5.944, 9.618, 21.05], [0.932, 6.118, 16.454], [1.162, 6.048, 23.228], [4.809, 1.057, 20.523], [5.533, 5.241, 18.866], [6.412, 6.042, 23.233], [7.526, 7.795, 22.946], [4.997, 4.294, 22.751], [10.249, 0.794, 22.748], [0.981, 9.463, 21.132], [10.294, 6.047, 24.701], [2.181, 5.882, 19.354], [3.479, 2.666, 21.023], [3.825, 8.684, 19.442], [2.275, 7.799, 22.94], [2.277, 0.798, 22.943], [3.406, 1.034, 19.165], [6.411, 2.54, 23.234], [7.58, 5.927, 18.925], [1.159, 9.548, 23.229], [3.679, 6.212, 20.691], [2.092, 2.493, 19.345], [10.29, 9.548, 24.704], [1.162, 2.547, 23.231], [2.6, 2.547, 24.76], [10.233, 8.306, 16.614], [6.142, 0.675, 18.92], [6.253, 5.973, 21.085], [8.316, 3.963, 19.38], [5.036, 9.543, 24.702], [8.999, 4.292, 24.332], [5.042, 2.543, 24.708], [5.044, 6.047, 24.707], [7.847, 9.544, 24.767], [2.276, 4.297, 22.945], [0.639, 0.978, 18.936], [9.952, 4.435, 20.612], [10.248, 4.293, 22.746], [0.141, 10.077, 17.544], [4.461, 4.918, 16.464], [10.466, 6.941, 17.285], [9.115, 6.314, 17.605], [0.198, 0.998, 16.134], [4.308, 2.356, 13.724], [0.916, 2.345, 15.978], [3.378, 8.562, 17.959], [9.661, 9.285, 19.147], [8.202, 2.78, 16.571], [6.37, 10.018, 16.586], [2.102, 9.369, 17.667], [5.78, 3.099, 17.739], [6.919, 5.27, 17.004], [4.522, 8.896, 17.017], [3.514, 7.713, 13.782], [5.599, 4.593, 17.39], [3.089, 7.028, 17.773], [4.942, 0.978, 13.961], [10.428, 1.352, 11.734], [5.173, 0.852, 15.44], [8.421, 10.491, 12.281], [9.778, 10.428, 11.501], [1.56, 2.848, 17.231], [2.972, 6.166, 15.313], [10.388, 3.332, 15.308], [0.936, 6.116, 21.09]]}, "structure_after_r2SCAN": {"cell_angstrom": [10.5, 10.5, 30.0], "elements": "Si Si O O O O Si Si O Si Si Si O O Si O O O O O Si Si Si O Si Si O O Si Si O Si O O O O O Si Si O O O O O O O O O O O Si O Si O O O Si O O O Si O O O O O O O O Si Si O O O O O Hf Hf Hf O O O Hf O O O O O Hf O Hf O Hf O O O O Hf O O Hf O Hf Hf Hf O O Hf Hf O Hf O O O O O Hf O O O O O Hf Hf Hf O Hf O Hf O O O O O O Hf O O O O O Hf O Hf O P O O O P P O O Y O O O O O P O P O O O P O Y O O", "tags": "11101110100010000010101010011111000100001110011001001010010111100110010111211111121212222121212112221222111211222212111221212112221111222222112111111111111111111111111111", "positions_angstrom": [[1.398, 1.786, 11.018], [8.215, 0.94, 9.184], [1.851, 5.724, 9.581], [2.651, 1.291, 7.229], [7.554, 9.93, 14.601], [6.218, 1.041, 12.965], [4.037, 8.868, 12.636], [8.625, 1.405, 6.12], [7.4, 6.67, 12.534], [2.862, 2.906, 7.16], [1.826, 6.92, 8.513], [10.411, 3.842, 6.07], [5.61, 8.603, 12.259], [6.499, 3.457, 7.393], [7.624, 4.631, 7.437], [4.256, 3.054, 6.238], [7.015, 5.874, 6.613], [8.949, 10.359, 5.697], [4.036, 10.402, 13.364], [7.37, 8.236, 5.572], [7.718, 0.578, 13.531], [3.783, 0.12, 7.267], [2.428, 4.259, 9.887], [3.461, 9.398, 6.236], [6.448, 7.467, 11.465], [7.291, 8.768, 8.778], [8.755, 1.414, 7.763], [8.06, 4.555, 14.173], [8.704, 3.253, 14.906], [7.452, 3.842, 10.161], [8.419, 1.951, 13.991], [5.051, 4.861, 11.251], [2.096, 7.242, 5.366], [6.136, 8.044, 7.888], [7.091, 1.838, 5.634], [1.957, 2.092, 14.65], [9.135, 4.276, 6.983], [0.604, 6.722, 5.854], [6.324, 7.329, 6.424], [3.176, 3.6, 8.618], [2.419, 2.162, 12.179], [9.412, 0.101, 9.927], [7.872, 2.293, 9.968], [7.843, 4.937, 9.001], [9.776, 2.42, 5.488], [7.337, 8.067, 10.241], [1.665, 8.39, 9.242], [1.421, 3.504, 6.653], [3.222, 7.095, 7.689], [8.092, 4.332, 11.562], [3.409, 7.758, 6.211], [8.639, 8.682, 7.819], [7.351, 5.062, 12.816], [4.869, 7.239, 5.702], [3.271, 9.079, 11.226], [10.0, 7.893, 5.589], [8.78, 8.806, 6.17], [1.873, 0.533, 10.118], [7.026, 10.352, 9.026], [5.355, 6.409, 10.844], [2.786, 2.958, 13.527], [5.746, 4.68, 12.73], [3.496, 4.474, 11.099], [5.224, 0.85, 7.042], [3.758, 9.966, 8.728], [1.237, 3.201, 10.229], [5.836, 3.851, 10.266], [0.204, 5.249, 5.233], [0.657, 6.54, 7.471], [2.612, 9.588, 9.847], [5.748, 2.313, 6.521], [0.127, 9.314, 11.77], [8.761, 6.505, 20.068], [5.83, 2.909, 20.498], [7.646, 2.788, 24.391], [8.276, 1.497, 19.731], [7.445, 10.063, 19.353], [4.479, 4.517, 20.276], [4.972, 7.905, 20.241], [2.586, 4.496, 13.784], [0.403, 7.418, 18.37], [2.396, 6.292, 24.384], [9.99, 8.153, 20.303], [10.087, 2.791, 24.334], [3.047, 4.432, 18.735], [7.648, 6.286, 24.386], [2.389, 9.792, 24.388], [10.041, 8.043, 22.377], [8.792, 8.04, 23.964], [6.589, 8.172, 18.757], [6.205, 9.788, 22.863], [8.036, 0.376, 17.376], [8.793, 1.037, 23.966], [0.544, 4.614, 18.824], [7.318, 4.534, 22.574], [8.582, 9.649, 20.966], [0.438, 2.739, 20.661], [3.539, 1.039, 23.964], [4.791, 1.038, 22.379], [7.321, 1.035, 22.578], [7.377, 2.403, 18.077], [4.792, 8.037, 22.377], [3.539, 8.04, 23.961], [3.542, 4.54, 23.965], [10.032, 0.789, 20.33], [5.739, 9.837, 20.703], [0.687, 6.292, 16.122], [0.956, 6.292, 22.858], [4.614, 1.276, 20.151], [5.344, 5.415, 18.512], [6.206, 6.286, 22.862], [7.32, 8.039, 22.576], [4.791, 4.538, 22.381], [10.043, 1.039, 22.378], [0.799, 9.699, 20.77], [10.088, 6.292, 24.331], [1.973, 6.1, 18.981], [3.278, 2.891, 20.662], [3.626, 8.883, 19.031], [2.069, 8.043, 22.569], [2.071, 1.042, 22.572], [3.204, 1.236, 18.811], [6.205, 2.785, 22.864], [7.365, 6.152, 18.598], [0.953, 9.792, 22.858], [3.48, 6.442, 20.316], [1.902, 2.7, 18.988], [10.084, 9.792, 24.333], [0.956, 2.791, 22.86], [2.394, 2.792, 24.389], [10.011, 8.509, 16.258], [5.956, 0.881, 18.602], [6.063, 6.242, 20.694], [8.092, 4.207, 19.07], [4.83, 9.788, 24.331], [8.793, 4.536, 23.961], [4.836, 2.788, 24.337], [4.838, 6.292, 24.337], [7.641, 9.788, 24.396], [2.07, 4.541, 22.574], [0.457, 1.183, 18.577], [9.753, 4.671, 20.235], [10.042, 4.537, 22.375], [-0.061, 10.262, 17.208], [4.26, 5.102, 16.132], [10.242, 7.151, 16.933], [8.887, 6.552, 17.273], [0.056, 1.163, 15.808], [4.338, 2.431, 13.68], [0.842, 2.466, 15.645], [3.171, 8.747, 17.549], [9.462, 9.504, 18.823], [8.258, 3.013, 16.416], [6.362, 9.854, 16.337], [1.9, 9.56, 17.279], [5.659, 3.32, 17.314], [6.7, 5.567, 16.634], [4.305, 9.055, 16.605], [3.433, 7.789, 13.644], [5.429, 4.81, 17.021], [2.867, 7.212, 17.393], [4.958, 1.038, 13.866], [10.472, 1.381, 11.715], [5.296, 0.906, 15.321], [8.433, 10.563, 12.166], [9.808, 10.469, 11.442], [1.464, 3.018, 16.888], [2.729, 6.248, 15.014], [10.365, 3.464, 14.943], [0.739, 6.346, 20.72]]}, "notes_on_the_results": {"note": "This is one small cell. Its step scatters from cell to cell by 0.6 to 1.2 V, depending on the layer, so only the mean of many is a prediction. A state's shares are as the DFT code divides it among the atoms, and another division would give other shares. In 26 of the 114 cells in the mean, cutting 3 bonds or fewer would part the two films. The other 88 have a mean shift of −0.44 ± 0.13 V."}, "run_times": ["melt and quench of 2 cells with the learned potential PET-MAD, 64 runs (170 atoms): 2,610 to 5,539 s each on 4 vCPUs (AMD EPYC, Intel Xeon).", "r²SCAN relaxation, 128 runs (170 atoms): 126 to 662 s each on 16 vCPUs (AMD EPYC, Intel Xeon).", "HSE06 single point, 3 runs (170 atoms): 481 to 887 s each on 16 vCPUs (AMD EPYC, Intel Xeon)."]}